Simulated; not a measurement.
{"formula": "AcSb5O12", "space_group": "R-3m", "property": "relaxed structure and formation energy", "method": {"name": "r²SCAN", "program": "our DFT code", "known_error": "On oxides and halides in our tests, it missed measured formation enthalpies by 0.07 eV per atom and volumes by 1% on average."}, "notes": ["A learned potential took the relaxation's first steps, and DFT finished it. No distortion of lower symmetry was looked for, except any that an order of spins or orbitals brings, so the crystal may be unstable against one.", "The values with spin–orbit coupling rest on a further run, with no atom moved. All the others leave it out. In our tests on six compounds, our DFT code and VASP differed by 0.01 eV per atom on average in the coupling's effect on the formation energy.", "The hull is built from a list of measured and predicted phases of these elements, in the same method. Most of those were relaxed by a learned potential and then loosely by DFT, which in a few left the potential's cell as it was.", "A label such as Sb1 counts that element's sites, in the structure's order.", "The formation energy is relative to fcc Ac, rhombohedral Sb and O₂ molecules.", "Our list of phases has no other structure of this formula, so none was compared.", "Actinium has no stable isotope, so this crystal is radioactive.", "The gap in r²SCAN is typically 20 to 30% too narrow, by our tests."], "values": {"formation_energy_eV_per_atom": -1.894, "energy_above_hull_meV_per_atom": 0, "cohesive_energy_eV_per_atom": 4.69, "band_gap_eV": 3.85, "gap_is_direct": false, "least_direct_gap_eV": 4.0, "density_g_per_cm3": 6.47, "volume_Å3_per_atom": 14.65, "magnetic_order": "none", "formation_energy_with_spin_orbit_eV_per_atom": -1.881, "band_gap_with_spin_orbit_eV": 3.84, "least_direct_gap_with_spin_orbit_eV": 3.99, "dimensions_of_bonding": 3, "is_polar": false, "nearest_neighbours_Å": {"Sb–O": 1.97, "Ac–O": 2.72}, "neighbours": {"Ac": "12 O (6 at 2.72 and 6 at 2.80 Å) [distorted AcO₁₂ icosahedron]", "Sb1": "3 O at 1.97 Å [SbO₃ trigonal pyramid]", "Sb2": "6 O (4 at 1.98 and 2 at 1.99 Å) [SbO₆ octahedron, angles 84 to 96°]", "O1": "2 Sb at 1.98 Å (136° apart) and 1 Ac at 2.80 Å", "O2": "2 Sb at 1.97 and 1.99 Å (135° apart) and 1 Ac at 2.72 Å"}, "shortest_distances_of_other_pairs_Å": {"Ac–Sb": 3.54, "Sb–Sb": 3.67}, "lowest_mixture_of_other_formulas": [{"formula": "SbO2", "space_group": "C2/c", "share_of_atoms": 0.667, "formation_energy_eV_per_atom": -1.499, "structure_is_from": "the Materials Project"}, {"formula": "AcSbO4", "space_group": "P2_1/c", "share_of_atoms": 0.333, "formation_energy_eV_per_atom": -2.596, "structure_is_by_analogy": true}], "energy_above_that_mixture_meV_per_atom": -30}, "structure": {"cell": {"a": 7.331, "c": 16.994}, "sites": [["Ac", "3a", 0, 0, 0], ["Sb", "6c", 0, 0, 0.3428], ["Sb", "9d", 0.5, 0, 0.5], ["O", "18h", 0.125, 0.875, 0.1357], ["O", "18h", 0.1313, 0.8687, 0.7193]], "relaxed_in": "r²SCAN", "before_relaxation": {"source": "a guess, made by putting other elements into another crystal's structure, and relaxing or resizing it with learned potentials", "space_group": "R-3m", "cell": {"a": 7.316, "c": 17.09}, "sites": [["Ac", "3a", 0, 0, 0], ["Sb", "6c", 0, 0, 0.3428], ["Sb", "9d", 0.5, 0, 0.5], ["O", "18h", 0.1254, 0.8746, 0.1346], ["O", "18h", 0.1318, 0.8682, 0.7195]]}}, "notes_on_the_results": {"notes": ["Through its 12 O, Ac shares faces with 6 Sb, and corners with 6 Sb. Through its 3 O, Sb1 shares corners with 3 Ac and 3 Sb (Sb–O–Sb 135°). Through its 6 O, Sb2 shares faces with 2 Ac, and corners with 6 Sb (Sb–O–Sb 135 to 136°).", "The relaxed crystal is itself among the listed phases, one built by analogy with a form of LaSb₅O₁₂.", "No moments survive from a start with parallel spins.", "The band gap is indirect, from a point near k = (0.33, 0.35, 0.5) to the zone-boundary point k = (0.5, 0, 0.5). At their nearest, the two edges' k-points lie 0.30 Å⁻¹ apart. The least direct gap lies at a point near k = (0.38, 0.13, 0.29). Here k is in the reciprocal axes of the conventional cell."]}, "run_times": {"relaxation_and_ground_state": ["The learned potential PET-MAD, first guess at the structure, which DFT may not use (18 atoms): 16 s on 4 vCPUs (AMD EPYC).", "Our DFT code, r²SCAN single point, 3 runs (18 atoms): from 7 s (3×3×3 k-mesh) to 35 s (50 k-points, spin-polarised) on 4 vCPUs, summing to 68 s.", "Our DFT code, r²SCAN relaxation (18 atoms, 50 k-points, 7 steps): 82 s on 4 vCPUs (Intel Xeon).", "Our DFT code, r²SCAN single point with band energies, 2 runs (18 atoms, 50 k-points): 28 s (bands at 34 k-points) and 33 s (bands at 37 k-points) on 4 vCPUs (Intel Xeon).", "Our DFT code, r²SCAN+SOC single point with band energies (18 atoms, 3×3×3 k-mesh, bands at 11 k-points): 49 s on 16 vCPUs (Intel Xeon).", "Together these used 28 vCPU-minutes."]}}